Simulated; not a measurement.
{"formula": "Sc2HfCo9", "space_group": "R-3m", "property": "plasma frequency and Fermi velocity", "method": {"name": "r²SCAN", "program": "The DFT code and BoltzTraP2 26.3.1", "known_error": "In our tests on 28 metals, its plasma frequencies missed the measured ones by 13% in the median and were mostly too high, most of all in the magnets Fe and FeSn, at 1.7 and 2.6 times the measured."}, "notes": ["BoltzTraP2 interpolated the bands from 1030 irreducible k-points. The sums over the Fermi surface are at 300 K, without spin–orbit coupling. The plasma frequency is Drude's, unscreened. All electrons are taken to have one mean free path λ, which isn't calculated. Correlations that make electrons heavier are left out.", "These are the figures of the magnetic order that is given, and can change much with that order.", "The remaining notes are on the crystal's structure and ground state.", "r²SCAN puts the magnetic metals Cr, Fe and Co too low in energy beside many of their compounds, so one that has been made can seem unstable, most of all where that element is among its competing phases.", "r²SCAN can give a metal moments that are too large, or that the real one lacks, and can choose the wrong order."], "structure": {"cell": {"a": 4.801, "c": 23.702}, "sites": [["Sc", "6c", 0, 0, 0.1417], ["Hf", "3a", 0, 0, 0], ["Co", "3b", 0, 0, 0.5], ["Co", "6c", 0, 0, 0.3325], ["Co", "18h", 0.1665, 0.8335, 0.2504]], "relaxed_in": "r²SCAN", "starting_structure": "a calculated one from the Alexandria database"}, "values": {"plasma_frequency_eV": 3.15, "rms_fermi_velocity_1e5_m_per_s": 2.11, "resistivity_times_mean_free_path_1e-16_ohm_m2": 14.3, "lowest_plasma_frequency_eV": 2.94, "highest_plasma_frequency_eV": 3.52, "resistivity_times_mean_free_path_along_best_axis_1e-16_ohm_m2": 13.5, "resistivity_times_mean_free_path_along_worst_axis_1e-16_ohm_m2": 14.7, "spin_polarisation_of_current_percent": 61}, "ground_state": {"method": "r²SCAN", "program": "dft", "energy_above_hull_meV_per_atom": 39, "magnetic_order": "ferromagnetic"}, "notes_on_the_results": {"notes": ["The plasma frequency is 2.94 eV in the ab plane and 3.52 along c, with a root mean square of 3.15.", "The resistivity times λ is 14.7 × 10⁻¹⁶ Ω m² in the ab plane and 13.5 along c, with a harmonic mean of 14.3.", "The mean plasma frequency is 2.82 eV for the majority spin and 1.40 eV for the minority spin, which add in squares. In these sums the two spins have 0.22 and 0.90 states per eV and atom, with root-mean-square velocities of 4.28 and 1.05 × 10⁵ m/s. With one relaxation time, the current's spin polarisation is 61%, in favour of the majority spin."]}, "run_times": {"this_property": ["r²SCAN single point with band energies, 10 runs (12 atoms, 500 k-points, spin-polarised): from 20 s (bands at 58 k-points) to 55 s (bands at 320 k-points) on 16 vCPUs (AMD EPYC), summing to 5.8 min.", "BoltzTraP2, band interpolation and Boltzmann transport, 4 runs (12 atoms): from 6 s (21 bands, 58 irreducible k-points) to 15 s (22 bands, 1,030 irreducible k-points) on 4 vCPUs (AMD EPYC), summing to 33 s.", "Together these used 96 vCPU-minutes."]}}